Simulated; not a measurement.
{"formula": "Ca2CdSbP", "space_group": "Cmc2_1", "property": "Bader charges", "method": {"name": "r²SCAN+rVV10, with Bader's analysis of the density", "program": "our DFT code", "known_error": "In our tests on over 100 crystals, our DFT code's and VASP's mean charges of an element differed by 0.01 e in the median, and by about 0.3 e at most, in perchlorates, where our DFT code's match a calculation with all the electrons."}, "notes": ["Sites are numbered by element in the order of the structure's list, and are given only where an element's atoms differ by 0.05 e or more.", "A Bader charge is not an oxidation state: in a salt it's usually smaller, and in an alloy it also counts how the atoms share the space.", "Our own script averages the atoms' charges, and gives any maximum of the density on a bond between two like atoms of a non-metal or metalloid to those atoms.", "The values leave out spin–orbit coupling.", "The remaining notes are on the crystal's structure and ground state.", "Without spin–orbit coupling, a narrow gap in r²SCAN+rVV10 of a compound of Sb, Te, Hg or Tl can be too wide as well as too narrow."], "values": {"mean_charges_e": {"Ca": 1.42, "Cd": 0.18, "Sb": -1.36, "P": -1.66}, "charges_of_unlike_sites_e": {"Ca1": 1.39, "Ca2": 1.45}, "mean_basin_volumes_Å3": {"Ca": 14.7, "Cd": 22.4, "Sb": 44.6, "P": 33.3}}, "structure": {"cell": {"a": 4.376, "b": 17.193, "c": 6.897}, "sites": [["Ca", "4a", 0, 0.0216, 0], ["Ca", "4a", 0, 0.1859, 0.2925], ["Cd", "4a", 0, 0.403, 0.1575], ["Sb", "4a", 0, 0.1811, 0.7917], ["P", "4a", 0, 0.4416, 0.7837]], "relaxed_in": "r²SCAN+rVV10", "starting_structure": "a calculated one, made by putting other elements into a structure from the Materials Project or the Crystallography Open Database and relaxing it with the learned potential PET-OMat"}, "ground_state": {"method": "r²SCAN+rVV10", "program": "our DFT code", "energy_above_hull_meV_per_atom": 16, "magnetic_order": "none"}, "run_times": {"this_property": ["Our DFT code, r²SCAN+rVV10 single point with Bader charges (10 atoms, 162 k-points): 70 s on 4 vCPUs (Intel Xeon)."]}}